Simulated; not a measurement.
{"formula": "Ag2PtF6", "space_group": "P4_2/mnm", "property": "relaxed structure and formation energy", "method": {"name": "r²SCAN", "program": "our DFT code", "known_error": "On oxides and halides in our tests, it missed measured formation enthalpies by 0.07 eV per atom and volumes by 1% on average. Its competing phases and elements may have used any of our builds. Put on one zero, their energies agreed within 0.13 meV per atom in nine of ten, but about one magnetic run in fifty ended in another state."}, "notes": ["A learned potential took the relaxation's first steps, and DFT finished it. No distortion of lower symmetry was looked for, except any that an order of spins or orbitals brings, so the crystal may be unstable against one.", "The values with spin–orbit coupling rest on a further run, with no atom moved. All the others leave it out. In our tests on six compounds, our DFT code and VASP differed by 0.01 eV per atom on average in the coupling's effect on the formation energy.", "The hull is built from a list of measured and predicted phases of these elements, in the same method. Most of those were relaxed by a learned potential and then loosely by DFT, which in a few left the potential's cell as it was.", "In our tests the cohesive energies of 22 transition metals missed by 0.4 eV per atom on average, and a compound carries its elements' errors in proportion.", "A label such as F1 counts that element's sites, in the structure's order.", "The formation energy is relative to fcc Ag, fcc Pt and F₂ molecules.", "Our list of phases has no other structure of this formula, so none was compared.", "r²SCAN puts Cu's and Ag's filled d levels too high, so such a compound's gap is typically 1 to 2 eV too narrow, and can close."], "structure": {"cell": {"a": 5.173, "c": 10.523}, "sites": [["Ag", "4e", 0, 0, 0.3376], ["Pt", "2a", 0, 0, 0], ["F", "4f", 0.2675, 0.2675, 0], ["F", "8j", 0.3214, 0.3214, 0.3614]], "relaxed_in": "r²SCAN", "before_relaxation": {"source": "a calculated one from the Open Quantum Materials Database", "space_group": "P4_2/mnm", "cell": {"a": 5.031, "c": 10.515}, "sites": [["Ag", "4e", 0, 0, 0.334], ["Pt", "2a", 0, 0, 0], ["F", "4f", 0.2777, 0.2777, 0], ["F", "8j", 0.3176, 0.3176, 0.3573]]}}, "values": {"formation_energy_eV_per_atom": -1.451, "energy_above_hull_meV_per_atom": 0, "cohesive_energy_eV_per_atom": 3.31, "band_gap_eV": 1.94, "gap_is_direct": false, "least_direct_gap_eV": 2.07, "density_g_per_cm3": 6.19, "volume_Å3_per_atom": 15.64, "magnetic_order": "none", "formation_energy_with_spin_orbit_eV_per_atom": -1.464, "band_gap_with_spin_orbit_eV": 1.95, "least_direct_gap_with_spin_orbit_eV": 2.04, "dimensions_of_bonding": 3, "is_polar": false, "nearest_neighbours_Å": {"Pt–F": 1.96, "Ag–F": 2.36}, "neighbours": {"Ag": "6 F (2 at 2.36, 2 at 2.41 and 2 at 2.47 Å) [AgF₆ octahedron, angles 64 to 103°]", "Pt": "6 F at 1.96 Å [PtF₆ octahedron, angles 84 to 96°]", "F1": "1 Pt at 1.96 Å and 2 Ag at 2.41 Å", "F2": "1 Pt at 1.96 Å and 2 Ag at 2.36 and 2.47 Å"}, "shortest_distances_of_other_pairs_Å": {"Ag–Ag": 3.42, "Ag–Pt": 3.55}, "lowest_mixture_of_other_formulas": [{"formula": "AgPtF5", "space_group": "C2/c", "share_of_atoms": 0.518, "formation_energy_eV_per_atom": -1.455, "structure_is_by_analogy": true}, {"formula": "Ag6PtF12", "space_group": "R-3", "share_of_atoms": 0.469, "formation_energy_eV_per_atom": -1.357, "structure_is_from": "Alexandria"}, {"formula": "Pt", "share_of_atoms": 0.012}], "energy_above_that_mixture_meV_per_atom": -60}, "notes_on_the_results": {"notes": ["Through its 6 F, Ag shares edges with 1 Ag and 1 Pt, and corners with 4 Ag (Ag–F–Ag 116°) and 4 Pt. Through its 6 F, Pt shares edges with 2 Ag, and corners with 8 Ag.", "The relaxed crystal is itself among the listed phases, one from OQMD.", "No moments survive from a start with parallel spins.", "The band gap is indirect, from a point near k = (0.31, 0, 0) to A. The least direct gap lies at A. Here k is in the reciprocal axes of the conventional cell."]}, "run_times": {"relaxation_and_ground_state": ["The learned potential PET-MAD, first guess at the structure, which DFT may not use (18 atoms): 14 s on 4 vCPUs (AMD EPYC).", "Our DFT code, r²SCAN single point, 3 runs (18 atoms): from 7 s (32 k-points) to 19 s (36 k-points, spin-polarised) on 4 vCPUs (AMD EPYC), summing to 41 s.", "Our DFT code, r²SCAN relaxation (18 atoms, 36 k-points, 6 steps): 23 s on 4 vCPUs (AMD EPYC).", "Our DFT code, r²SCAN single point with band energies (18 atoms, 75 k-points, bands at 43 k-points): 9 s on 16 vCPUs (AMD EPYC).", "Our DFT code, r²SCAN single point with band energies, 2 runs (18 atoms, 75 k-points): 12 s (bands at 17 k-points) and 14 s (bands at 7 k-points) on 4 vCPUs (AMD EPYC).", "Our DFT code, r²SCAN+SOC single point with band energies (18 atoms, 32 k-points, bands at 12 k-points): 10 s on 16 vCPUs (AMD EPYC).", "Together these used 12 vCPU-minutes."]}}